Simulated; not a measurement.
{"formula": "HfTaN", "space_group": "P4/nmm", "property": "optical response and colour of a metal", "method": {"name": "r²SCAN", "program": "dft", "known_error": "In our tests on 21 metals, its reflectance near 633 nm missed the measured one by 4 percentage points in the median, but by 19 to 28 in copper, TiN and AuAl₂, and in an earlier test by 38 in VN."}, "notes": ["The spectrum is that of independent particles, without local fields or spin–orbit coupling. The free electrons' damping isn't calculated, but taken as 0.1 eV. The transitions between bands are smeared by 0.1 eV, and their lifetimes, which would smooth peaks and dips, are left out.", "A reflectance is a flat surface's at normal incidence, and the colour is that of its mirror reflection in daylight. They and ε are means over polarisations. The film is free-standing and has that mean ε, and the sunlight is AM1.5G. The sphere is far smaller than the wavelength, and a value for a range is a mean over photon energy.", "The lowest plasmon is taken as the first energy at which ε₁ rises through zero with an ε₂ under 2, or under 5 if that zero is sharp. The strongest peak of energy loss can lie far higher. Over 8 eV ε₁ often grazes zero, so the plasmon can be many eV wide, and another zero could have counted. Its energy hasn't been tested against measurement."], "values": {"unscreened_plasma_energy_of_free_electrons_eV": 5.12, "polarisation_of_plasmon_and_onset": "none, as they are those of the mean ε", "lowest_plasmon_eV": 15.75, "interband_onset_eV": null, "reflectance_percent": {"450 nm": 35, "550 nm": 53, "633 nm": 58, "650 nm": 58}, "permittivity_at_633_nm": {"ε1": -5.3, "ε2": 15}, "interband_ε2": {"0.5 eV": 40, "0.75 eV": 27, "1 eV": 25, "1.25 eV": 27, "1.5 eV": 25, "2 eV": 14, "3 eV": 7.0, "5 eV": 8.2}, "plasmonic_quality_−ε1/ε2_at_633_nm": 0.36, "colour_CIELAB": {"L*": 77, "a*": -1, "b*": 18, "C*": 18}, "sunlight_absorbed_by_an_opaque_piece_percent": 42, "daylight_through_a_10_nm_film_percent": 35, "width_of_hyperbolic_range_eV": 0.0, "absorption_of_a_small_sphere_in_water_um2_per_um3": {"400 to 700 nm": 23, "700 to 1350 nm": 5.7}, "mean_interband_ε2_from_800_to_2500_nm": 27}, "structure": {"origin_choice": 2, "cell": {"a": 3.303, "c": 7.74}, "sites": [["Hf", "2c", 0.25, 0.25, 0.1488], ["Ta", "2c", 0.25, 0.25, 0.5876], ["N", "2c", 0.25, 0.25, 0.8664]], "relaxed_in": "r²SCAN", "starting_structure": "a calculated one, made by putting other elements into a structure from the Materials Project or the Crystallography Open Database and relaxing it with the learned potential PET-OMat"}, "ground_state": {"method": "r²SCAN", "program": "dft", "energy_above_hull_meV_per_atom": 48, "magnetic_order": "none"}, "notes_on_the_results": {"notes": ["The DFT code found the electrons' ground state again for the spectrum, with its own PAW datasets, at the structure that an earlier build had relaxed. The spectrum's ε₁ includes, at each photon energy, the part from the empty bands above those that are summed, and from the atoms' cores where their datasets allow that.", "The mean ε₁ first rises through zero at 2.67 eV, but with an ε₂ of 7.9 that is too damped to count as a plasmon. The lowest zero that is sharp, or has little loss, is the plasmon at 15.75 eV.", "Up to 8 eV, the mean ε₂ of the transitions between bands has local peaks of 10 at 4.2 eV and 10 at 5.8 eV. It is already over 1 at 0.3 eV, the lowest energy that is looked at, so no onset is given. A clear window, in which it stays under 1 just above the plasmon, is looked for only where the plasmon lies under 5 eV.", "Between 0.5 and 5 eV, a small sphere of it in water absorbs with its most prominent peak at 2.55 eV, where its cross-section for each volume is 31 μm² per μm³ and ε is −0.53 + 6.6i for the polarisation that absorbs most. By 5 eV that cross-section has risen further, to 41. The sphere's plasmon needs ε₁ near −3.5 and a small ε₂.", "From 2.60 eV to 3.31 eV, ε₁ is negative for one polarisation and positive for another, and that is the widest of several such stretches. But to count as hyperbolic it has to be larger in size than ε₂ in both, and no such range is 0.05 eV wide. Within that stretch it comes nearest at 2.84 eV, where ε is 2.4 + 5.8i across c and −2.3 + 11i along c."]}, "run_times": {"this_property": ["r²SCAN single point with independent-particle optics (6 atoms, 648 k-points, 49 empty bands, k·p interpolation between 324 of the k-points): 35 s on 16 vCPUs (Intel Xeon)."]}}